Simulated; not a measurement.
{"formula": "Cu2ZnSiSe4", "space_group": "Pmn2_1", "property": "point defect", "of": {"defect": "Si on Zn's site"}, "method": {"name": "r²SCAN supercell at one k-point, searched from several starting structures in PBEsol, corrected for its size, and set against HSE06's band edges, with the energies of the states that are stable or nearly so from a larger supercell of 160 atoms", "program": "VASP 6.6.1, with our DFT code for the band edges and the permittivity, and pydefect 0.10.1 for the correction", "known_error": "This sort of defect wasn't checked systematically, but donors' levels deeper than 0.1 eV were 0.4 eV from measured ones on average, and anion vacancies' 0.6 eV; formation energies were 0.5 eV off for Schottky and Frenkel pairs, nearly all in halides, and a like calculation of neutral oxygen vacancies was 0.8 eV off; those tests had no larger supercell."}, "notes": ["Charges from +2 to 0 were calculated, in a supercell of 64 atoms whose images lie 12.1 Å apart. There, at one mean-value k-point, away from Γ, VASP relaxed 13 defect structures with PBEsol, and then, with r²SCAN, the best at each charge that the defect held. A relaxation stops, often at its first step in the second functional, once it is predicted to gain under 4 meV more in the first or 8 meV in the second, and that gain is counted. One that runs out of steps may have up to 50 meV left. The size correction (after Kumagai and Oba) uses a static permittivity of 9.5 to 10.4 by axis.", "The remaining notes are on the crystal's structure and ground state.", "r²SCAN puts Cu's and Ag's filled d levels too high, so such a compound's gap is typically 0.6 to 1.1 eV too narrow, and can close."], "caution": "Some of these results are doubtful; see the notes after them.", "values": {"host_band_gap_eV": 1.68, "stable_charges": [2, 1, 0], "further_charges_may_be_stable": true, "transition_levels": [{"charges": "+2/+1", "above_valence_band_eV": 0.54, "below_conduction_band_eV": 1.14}, {"charges": "+1/0", "above_valence_band_eV": 0.72, "below_conduction_band_eV": 0.95}], "formation_energy_with_fermi_level_at_valence_band_top_eV": {"+2": 0.77, "+1": 1.3, "0": 2.02}, "formation_energy_with_fermi_level_in_mid_gap_eV": 2.02, "growth_for_these_energies": {"favours_the_defect": "most", "chemical_potentials_from_elements_at_0_K_eV": {"Si": -0.33, "Zn": -1.08}, "in_equilibrium_with": ["solid Cu₄Si from our own calculations", "solid Cu₃SiSe₄ from OQMD", "solid SiSe₂ (structure by analogy)"]}, "unpaired_electrons": {"+2": 0, "+1": 1, "0": 0}, "capture_of_a_carrier": {"charge_before": 1, "captures": "electron", "zero_phonon_line_eV": 0.95, "relaxation_energy_eV": 0.29, "mean_phonon_energy_meV": null, "huang_rhys_factor": null, "classical_barrier_to_nonradiative_capture_eV": null, "emission_peak_if_radiative_eV": 0.66, "emission_width_at_300_K_eV": 0.3}}, "structure": {"cell": {"a": 7.738, "b": 6.772, "c": 6.452}, "sites": [["Cu", "4b", 0.2478, 0.1732, 0], ["Zn", "2a", 0, 0.3484, 0.4898], ["Si", "2a", 0, 0.6687, 0.9899], ["Se", "2a", 0, 0.3493, 0.8726], ["Se", "2a", 0, 0.6813, 0.3471], ["Se", "4b", 0.2399, 0.8369, 0.8703]], "relaxed_in": "r²SCAN", "starting_structure": "a calculated one from the Materials Project"}, "ground_state": {"method": "r²SCAN", "program": "our DFT code", "energy_above_hull_meV_per_atom": 4, "magnetic_order": "none"}, "notes_on_the_results": {"notes": ["Aligned by the mean electrostatic potential, HSE06's valence-band top lies 0.59 eV below r²SCAN's, and its conduction-band bottom 0.16 eV above r²SCAN's, whose gap is 0.92 eV with the supercell's settings. Unless it is said below, a deep level stays put while those edges move, so its depth changes by that edge's shift.", "With r²SCAN, VASP also relaxed the states that are stable or nearly so in a larger supercell, of 160 atoms whose images lie 15.5 Å apart, and corrected them likewise. That changed their energies by 0.00 eV at +2, +0.06 eV at +1 and +0.04 eV at 0. The results include those changes, while the structures, the relaxation that follows a capture and any other state's energy are the first cell's. Counting from the valence-band top, the first cell alone gave (+2/+1) at 0.48 eV; (+1/0) at 0.74 eV.", "At a charge of +2, it has 4 Se at 2.32 to 2.39 Å, where Zn had 4 Se at 2.44 to 2.49 Å. At a charge of +1, with one unpaired electron and 57% of the atoms' spin on one Si and two Se, it has 4 Se at 2.41 to 2.50 Å, where Zn had 4 Se at 2.44 to 2.49 Å. At a charge of 0, it has 3 Se at 2.50 to 2.55 Å, 1 Cu at 2.51 Å and 1 Si at 2.74 Å, where Zn had 4 Se at 2.44 to 2.49 Å (of which 1 Se is now 4.10 Å away), and lies 1.7 Å off the site.", "These energies put the crystal 4 meV per atom above its competing phases of other formulas, which is within the functional's error, so it is taken as level with them, which narrows the chemical potentials' range or fixes them.", "At a charge of +1 the defect can capture an electron from the conduction-band bottom, which frees 0.95 eV. The atoms then rearrange, by 9.9 amu^½ Å in mass-weighted distance, and give 0.29 eV to phonons, so the emission peaks at 0.66 eV. Of that relaxation, 0.04 eV is the correction for the cell's size, mostly for the ions' polarisation beyond it. The motion and its forces are only those within the cell. An atom moves by 1.5 Å or more, so that distance is too long if a like site lies nearer. By the forces that set off that motion, the phonons' mean energy is 28 meV, and so the Huang–Rhys factor is 11. That makes the band 0.21 eV wide at half its height in the cold, and 0.30 eV at 300 K. The two states' parabolas cross 0.37 eV up, which is the classical barrier to capture without light. Any error in HSE06's gap passes into these energies. One pair of parabolas doesn't describe so long a move, so the phonons' energy, the Huang–Rhys factor and the barrier can't be trusted. In our tests in GaN, this method's emission peaks were 0.15 to 0.9 eV too low.", "No run was made at a negative charge, since the search stops where PBEsol shows no level of the defect's own for more electrons, so such a state isn't ruled out.", "The level (+2/+1) lies inside r²SCAN's own valence band, and would leave the gap if it moved with that edge to HSE06's. The charge +1 is stable by only 0.09 eV, which is within this method's error, so it may not be stable at all. Only the nearest neighbours are listed, so longer bonds may be left out.", "Another form of this crystal is 4 meV per atom lower, so this one may be unstable to a distortion that this supercell can't hold."]}, "run_times": {"this_property": ["Our DFT code, r²SCAN single point (16 atoms, 36 k-points): 20 s on 4 vCPUs (AMD EPYC).", "Our DFT code, HSE06 single point with band energies (16 atoms, 54 k-points, bands at 3 k-points): 4.3 min on 16 vCPUs (AMD EPYC).", "Our DFT code, r²SCAN single point with band energies (16 atoms, 54 k-points, bands at 4 k-points): 31 s on 4 vCPUs (Intel Xeon).", "Our DFT code, r²SCAN DFPT Γ-point phonons, permittivity and Born charges with their ground state (16 atoms, 72 k-points, further k-points of its own for the field's response): 24 min on 4 vCPUs (Intel Xeon Platinum 8259CL).", "pydefect, finite-size charge corrections, 11 runs: 2 to 3 s each on 4 vCPUs (AMD EPYC), summing to 23 s.", "Its runs, timed or not, include those on the perfect crystal, and any on an element, but not those behind its hull of competing phases."]}}